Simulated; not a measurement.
{"formula": "Fe2V3P6O24Te", "space_group": "P1", "property": "effective masses", "method": {"name": "r²SCAN+U without spin–orbit coupling or phonons, as the bare bands' conductivity masses, averaged over each edge's carriers at 300 K", "program": "The DFT code and BoltzTraP2 26.3.1"}, "notes": ["A carrier's mass is the harmonic mean over directions.", "The distance to the next band is the least at one k-point, among the states within 0.1 eV of the edge.", "The moments are held in their order, which a real crystal may have lost at 300 K. Another order, even of nearly the same energy, can halve or double a heavy mass.", "Values are capped at 50 mₑ. A heavier mass is only rough, and the interpolation's noise can make it far too light.", "These masses can depend strongly on the U, and with the same U two codes differed by a quarter in one of our tests. Real carriers in such a crystal may hop as small polarons, which are left out.", "The remaining notes are on the crystal's structure and ground state.", "In our tests on oxides, the gap in r²SCAN with a U missed measured ones by 0.5 eV on average, and was about as often too wide as too narrow.", "r²SCAN+U can choose the wrong magnetic order, or give one to a crystal that really has none.", "With a U, an order of the d orbitals can distort a crystal far more than it really does."], "caution": "Some of these results are doubtful; see the notes after them.", "values": {"electron_mass_mₑ": "over 50", "electron_masses_by_direction_mₑ": {"at 20° from the normal to the ab plane": "over 50", "along [1−10]": "over 50", "along [111]": "over 50"}, "electron_density_of_states_mass_mₑ": 16, "effective_density_of_conduction_states_at_300_K_per_cm3": 1.6e+21, "distance_to_the_next_conduction_band_of_its_spin_eV": 0.02, "hole_mass_mₑ": "over 50", "hole_masses_by_direction_mₑ": {"at 3° from [10−1]": "over 50", "at 20° from the normal to the ac plane": "over 50", "along [111]": "over 50"}, "hole_density_of_states_mass_mₑ": 17, "effective_density_of_valence_states_at_300_K_per_cm3": 1.7e+21, "distance_to_the_next_valence_band_of_its_spin_eV": 0.04}, "structure": {"cell": {"a": 8.424, "b": 8.489, "c": 8.495, "alpha": 61.22, "beta": 61.69, "gamma": 61.45}, "sites": [["Fe", "1a", 0, 0, 0], ["Fe", "1a", 0.5001, 0.4968, 0.5061], ["V", "1a", 0.3526, 0.3571, 0.3559], ["V", "1a", 0.6481, 0.6493, 0.6476], ["V", "1a", 0.8607, 0.8618, 0.8611], ["P", "1a", 0.0502, 0.465, 0.7493], ["P", "1a", 0.2543, 0.9435, 0.558], ["P", "1a", 0.4608, 0.7492, 0.0476], ["P", "1a", 0.5544, 0.2539, 0.9394], ["P", "1a", 0.7506, 0.0487, 0.4608], ["P", "1a", 0.9379, 0.5537, 0.2562], ["O", "1a", 0.016, 0.6177, 0.815], ["O", "1a", 0.0539, 0.2673, 0.9157], ["O", "1a", 0.0967, 0.9389, 0.7502], ["O", "1a", 0.1036, 0.4833, 0.3244], ["O", "1a", 0.1904, 0.9432, 0.417], ["O", "1a", 0.2442, 0.4384, 0.5929], ["O", "1a", 0.2609, 0.9148, 0.0552], ["O", "1a", 0.3187, 0.1096, 0.4911], ["O", "1a", 0.4178, 0.7509, 0.5864], ["O", "1a", 0.4204, 0.1944, 0.9214], ["O", "1a", 0.4312, 0.5886, 0.2386], ["O", "1a", 0.4735, 0.3139, 0.1092], ["O", "1a", 0.5052, 0.6909, 0.8824], ["O", "1a", 0.5908, 0.4182, 0.7495], ["O", "1a", 0.5919, 0.2412, 0.4329], ["O", "1a", 0.6137, 0.8116, 0.0204], ["O", "1a", 0.6918, 0.886, 0.4981], ["O", "1a", 0.7443, 0.585, 0.416], ["O", "1a", 0.7488, 0.0941, 0.9418], ["O", "1a", 0.8144, 0.0133, 0.6167], ["O", "1a", 0.8881, 0.5087, 0.6841], ["O", "1a", 0.9178, 0.0589, 0.2632], ["O", "1a", 0.9356, 0.4105, 0.1969], ["O", "1a", 0.9416, 0.7437, 0.0939], ["Te", "1a", 0.1522, 0.153, 0.1485]], "relaxed_in": "r²SCAN+U (U = 2.5 eV on Fe and 1 eV on V)", "starting_structure": "a calculated one from the Materials Project"}, "ground_state": {"method": "r²SCAN+U", "program": "dft", "energy_above_hull_meV_per_atom": 49, "magnetic_order": "antiferromagnetic", "kind_of_order_is_decided_in_this_method": false}, "notes_on_the_results": {"notes": ["Electrons: 89 mₑ at 20° from the normal to the ab plane, 230 along [1−10] and over 100000 along [111], with a harmonic mean of 190. Their density-of-states mass, with all bands and valleys, is 15.9 mₑ. At the edge's own wavevector, the next band of its spin lies 0.07 eV higher. Among the states within 0.1 eV of the edge, that vertical distance falls to about 0.02 eV.", "Holes: 100 mₑ at 3° from [10−1], 190 at 20° from the normal to the ac plane and 45000 along [111], with a harmonic mean of 200. Their density-of-states mass, with all bands and valleys, is 16.7 mₑ. At the edge's own wavevector, the next band of its spin lies 0.08 eV lower. Among the states within 0.1 eV of the edge, that vertical distance falls to about 0.04 eV.", "The gap of these bands, 0.59 eV, is well under HSE06's, 1.81, but HSE06 can overstate the gaps of such compounds, so either may be the nearer.", "The real crystal may be a metal, without these band edges.", "The magnetic cell is twice as large as the crystal's primitive cell. That folds the bands, so the next band can be the same one, brought from another wavevector.", "The interpolation failed our checks on a uniform k-mesh of 75 points, so these masses are from one of 196, with any finer points near the band edges.", "The remaining notes are on the crystal's structure and ground state.", "The crystal's relaxation began in space group R3 with 36 atoms in the primitive cell, and didn't keep that symmetry.", "The magnetic order is undecided, since the lowest states are too close to rank with confidence."], "on_the_method": {"known_error": "We have no test on magnets or on bands as narrow as its electrons' and holes', whose masses depend strongly on the functional and the U, and whose real carriers often hop as small polarons."}}, "run_times": {"this_property": ["r²SCAN+U single point with band energies, 14 runs (72 atoms, 60 k-points, spin-polarised): from 3.8 min (bands at 36 k-points) to 13 min (bands at 160 k-points) on 16 vCPUs (AMD EPYC), summing to 2.1 h.", "BoltzTraP2, band interpolation and Boltzmann transport, 2 runs (72 atoms, 12 bands): 3 s (38 irreducible k-points) and 3 s (99 irreducible k-points) on 4 vCPUs (AMD EPYC).", "Together these used 33 vCPU-hours."]}}